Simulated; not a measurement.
{"formula": "Na2AuSb", "space_group": "Cmcm", "property": "point defect", "of": {"defect": "interstitial Au"}, "method": {"name": "HSE06 supercell at one k-point, with the atoms held where r²SCAN+rVV10 left them after a search in PBEsol, and corrected for its size", "program": "VASP 6.6.1, with our DFT code for the band gap and the permittivities, and pydefect 0.10.1 for the correction"}, "notes": ["Charges from +3 to −1 were calculated, in a supercell of 48 atoms whose images lie 10.9 Å apart. There, at one mean-value k-point, away from Γ, VASP relaxed ten defect structures with PBEsol, and then, with r²SCAN+rVV10, the best at each charge that the defect held. A relaxation stops, often at its first step in the second functional, once it is predicted to gain under 4 meV more in the first or 8 meV in the second, and that gain is counted. One that runs out of steps may have up to 50 meV left. The size correction (after Kumagai and Oba) uses a static permittivity of 11 to 29 by axis.", "Where Au has a partly filled d or f shell, its levels are less sure, since its structures and spins come from semilocal functionals, and a hybrid too can misplace such a shell.", "Only its likeliest places were calculated, so a lower one may have been missed. Only the nearest neighbours are listed, so longer bonds may be left out.", "A shallow level's depth isn't the hybrid's own, since the model takes its mass and permittivity from the study in r²SCAN.", "The remaining notes are on the crystal's structure and ground state.", "Without spin–orbit coupling, a narrow gap in r²SCAN+rVV10 of a compound of Sb, Te, Hg or Tl can be too wide as well as too narrow.", "With spin–orbit coupling a gap in r²SCAN+rVV10 is usually too narrow, so it needn't be nearer the real one than the gap without."], "values": {"host_band_gap_eV": 0.67, "stable_charges": [1, 0], "transition_levels": [{"charges": "+1/0", "above_valence_band_eV": 0.67, "below_conduction_band_eV": 0.0, "kind": "shallow donor"}]}, "structure": {"cell": {"a": 9.181, "b": 7.519, "c": 5.82}, "sites": [["Na", "8g", 0.1784, 0.3365, 0.25], ["Au", "4a", 0, 0, 0], ["Sb", "4c", 0, 0.7019, 0.25]], "relaxed_in": "r²SCAN+rVV10", "starting_structure": "a measured one from the Crystallography Open Database"}, "ground_state": {"method": "r²SCAN+rVV10", "program": "our DFT code", "energy_above_hull_meV_per_atom": 0, "magnetic_order": "none"}, "notes_on_the_results": {"notes": ["VASP then ran HSE06 on two of the defect's structures and on the perfect cell, with the atoms held. Those are the states that were stable in r²SCAN or might become so, with any other spin that lay lowest in PBEsol but that neither of the two could hold, and the hybrid hasn't tested any other charge. The valence-band top is the perfect cell's highest level, moved by r²SCAN's step from its k-point to the true top, and the gap of 0.7 eV is HSE06's by our DFT code. These values leave out spin–orbit coupling, which narrows the ground state's gap by 0.15 eV.", "As the Fermi level rises through the gap, the defect's charge goes from +1 to 0. (+1/0) is shallow: no deeper state of its electron was found, and a hydrogen-like model with a calculated band mass of 0.25 free-electron masses binds it by under 0.01 eV. No negative state was found to be stable in the gap.", "Counting from the valence-band top, the study from r²SCAN+rVV10's energies, in the same gap, has (+1/0) shallow, under 0.01 eV from the conduction-band bottom by a hydrogen-like model.", "At a charge of +1, it has 1 Sb at 2.64 Å, 4 Na at 2.68 to 3.19 Å and 2 Au at 2.73 to 2.81 Å, and one Na atom has moved 0.9 Å away from it."], "on_the_method": {"known_error": "This sort of defect wasn't checked systematically, but donors' levels deeper than 0.1 eV were 0.3 eV from measured ones on average, and anion vacancies' 0.5 eV."}}, "run_times": {"this_property": ["Our DFT code, r²SCAN single point, 2 runs (8 atoms): 9 s (48 k-points) and 17 s (192 k-points) on 4 vCPUs (Intel Xeon).", "Our DFT code, r²SCAN single point with band energies, 2 runs (8 atoms, 120 k-points): 19 s (bands at 64 k-points) and 23 s (bands at 118 k-points) on 4 vCPUs (AMD EPYC).", "Our DFT code, HSE06 single point with band energies (8 atoms, 105 k-points, bands at 7 k-points): 1.9 min on 16 vCPUs (AMD EPYC).", "Our DFT code, r²SCAN single point with band energies (8 atoms, 108 k-points, bands at 4 k-points): 11 s on 4 vCPUs (AMD EPYC).", "Our DFT code, r²SCAN DFPT Γ-point phonons, permittivity and Born charges with their ground state (8 atoms, 192 k-points, 1,200-point k-mesh for the density and further k-points of its own for the field's response): 1.8 min on 16 vCPUs (AMD EPYC).", "pydefect, finite-size charge corrections, 11 runs: 2 to 4 s each on 4 vCPUs (Intel Xeon), summing to 28 s.", "Its runs, timed or not, include those on the perfect crystal, and the semilocal search for the defect's structures."]}}